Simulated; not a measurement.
{"formula": "Fr2VSe2S", "space_group": "C2/m", "property": "electric field gradients and quadrupole couplings", "method": {"name": "r²SCAN+rVV10", "program": "dft", "known_error": "In our tests on 74 crystals, 83 quadrupole couplings of various elements lay typically 10% from the measured ones, and within 25% four times in five, though small ones can be far off."}, "notes": ["The gradients are for atoms at rest. Vzz is the tensor's principal value of largest size. A coupling is the size of eQVzz/h, for the isotope's tabulated quadrupole moment Q (Stone, IAEA, INDC(NDS)-0833, 2021). A site's number counts its element's sites in the structure's order.", "We haven't compared a gradient at Fr1 and Fr2 with measurement, so the known error doesn't cover it.", "The values leave out spin–orbit coupling.", "The remaining notes are on the crystal's structure and ground state.", "Nearly all the compounds of Fr from which the hull is built are copies of like elements' compounds, so a missing competing phase is likelier than usual."], "caution": "The crystal's structure or ground state is in some doubt; see the notes after the results.", "values": {"sites": {"Fr1": {"Vzz_1e21_V_per_m2": 13.3, "asymmetry": 0.07}, "Fr2": {"Vzz_1e21_V_per_m2": 5.79, "asymmetry": 0.58}, "V": {"Vzz_1e21_V_per_m2": 6.74, "asymmetry": 0.45, "Vzz_axis": "at 90° to its shortest bond (to S)", "isotope": "51V", "quadrupole_coupling_size_MHz": 8.48, "highest_NQR_line_MHz": 1.78}, "Se1": {"Vzz_1e21_V_per_m2": -3.48, "asymmetry": 0.5}, "Se2": {"Vzz_1e21_V_per_m2": -3.07, "asymmetry": 0.58}, "S": {"Vzz_1e21_V_per_m2": -1.81, "asymmetry": 0.2, "isotope": "33S", "quadrupole_coupling_size_MHz": 3.04, "highest_NQR_line_MHz": 1.53}}}, "structure": {"cell": {"a": 14.323, "b": 7.454, "c": 10.356, "beta": 126.57}, "sites": [["Fr", "4i", 0.0781, 0, 0.3466], ["Fr", "4i", 0.2837, 0, 0.1793], ["V", "4i", 0.4018, 0, 0.8448], ["Se", "4i", 0.2181, 0, 0.7764], ["Se", "4i", 0.3998, 0, 0.6233], ["S", "4g", 0, 0.2636, 0]], "relaxed_in": "r²SCAN+rVV10", "starting_structure": "a guess, made by putting other elements into another crystal's structure, with its cell estimated from like compounds, by learned potentials and a fit to DFT's volumes"}, "ground_state": {"method": "r²SCAN+rVV10", "program": "dft", "energy_above_hull_meV_per_atom": 8, "magnetic_order": "none"}, "notes_on_the_results": {"notes": ["By Löwdin's projections, V's d orbitals hold 3.79 electrons, and dxy + dx²−y² − (dxz + dyz)/2 − dz² is +0.46, with z along the axis of Vzz. These counts move charge from anions to cations, so they compare only between sites with like neighbours, and to about 0.03 electron. A positive imbalance makes Vzz more positive, but uneven p orbitals, which aren't counted, often outweigh it.", "The remaining notes are on the crystal's structure and ground state.", "At its size, the gap in r²SCAN+rVV10 is typically 20 to 40% too narrow, by our tests, and can be under half the real one."]}, "run_times": {"this_property": ["r²SCAN+rVV10 single point with electric field gradients (12 atoms, 96 k-points): 26 s on 16 vCPUs (Intel Xeon).", "r²SCAN+rVV10 single point (12 atoms, 96 k-points): 24 s on 16 vCPUs (Intel Xeon).", "Together these used 13 vCPU-minutes."]}}